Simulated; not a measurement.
{"formula": "Zr3PbO", "space_group": "Cmcm", "property": "relaxed structure and formation energy", "method": {"name": "r²SCAN", "program": "our DFT code", "known_error": "On compounds other than oxides and halides in our tests, it missed measured formation enthalpies by 0.06 eV per atom and volumes by 1.6% on average. Its competing phases and elements may have used one too. Put on one zero, their energies agreed within 0.13 meV per atom in nine of ten, but about one magnetic run in fifty ended in another state."}, "notes": ["A learned potential took the relaxation's first steps, and DFT finished it. No distortion of lower symmetry was looked for, except any that an order of spins or orbitals brings, so the crystal may be unstable against one.", "The values with spin–orbit coupling rest on a further run, with no atom moved. All the others leave it out. In our tests on six compounds, our DFT code and VASP differed by 0.01 eV per atom on average in the coupling's effect on the formation energy.", "The hull is built from a list of measured and predicted phases of these elements, in the same method. Most of those were relaxed by a learned potential and then loosely by DFT, which in a few left the potential's cell as it was.", "In our tests the cohesive energies of 22 transition metals missed by 0.4 eV per atom on average, and a compound carries its elements' errors in proportion.", "Without spin–orbit coupling, which lowers free atoms of Tl, Pb, Bi and Po, the cohesive energy is too high.", "The states at the Fermi level are averaged over about 0.1 eV.", "A label such as Zr1 counts that element's sites, in the structure's order.", "The formation energy is relative to ω-Zr (lower in r²SCAN than its usual form), fcc Pb and O₂ molecules.", "Our list of phases has no other structure of this formula, so none was compared."], "values": {"formation_energy_eV_per_atom": -1.253, "energy_above_hull_meV_per_atom": 120, "cohesive_energy_eV_per_atom": 5.8, "band_gap_eV": 0.0, "states_at_fermi_level_per_eV_per_atom": 0.71, "unenhanced_sommerfeld_coefficient_mJ_per_K2_per_mol_of_atoms": 1.67, "density_g_per_cm3": 8.84, "volume_Å3_per_atom": 18.66, "magnetic_order": "none", "formation_energy_with_spin_orbit_eV_per_atom": -1.264, "band_gap_with_spin_orbit_eV": 0.0, "states_at_fermi_level_with_spin_orbit_per_eV_per_atom": 0.72, "dimensions_of_bonding": 3, "is_polar": false, "nearest_neighbours_Å": {"Zr–O": 2.31, "Zr–Pb": 2.98}, "neighbours": {"Zr1": "2 O at 2.31 Å (156° apart), 3 Pb (2 at 3.00 and 1 at 3.35 Å) and 10 Zr (4 at 3.25, 4 at 3.31 and 2 at 3.58 Å)", "Zr2": "2 O at 2.33 Å (101° apart), 9 Zr at 2.97 to 3.58 Å and 3 Pb (2 at 2.98 and 1 at 2.99 Å)", "Pb": "9 Zr at 2.98 to 3.35 Å and 2 Pb at 3.58 Å", "O": "6 Zr (2 at 2.31 and 4 at 2.33 Å) [OZr₆ octahedron, angles 79 to 101°]"}, "lowest_mixture_of_other_formulas": [{"formula": "Zr5Pb3", "space_group": "P6_3/mcm", "share_of_atoms": 0.533, "formation_energy_eV_per_atom": -0.376, "structure_is_from": "the Materials Project"}, {"formula": "ZrO", "space_group": "P-62m", "share_of_atoms": 0.267, "formation_energy_eV_per_atom": -2.905, "structure_is_by_analogy": true}, {"formula": "Zr2O", "space_group": "P-31m", "share_of_atoms": 0.2, "formation_energy_eV_per_atom": -1.985, "structure_is_from": "OQMD"}], "energy_above_that_mixture_meV_per_atom": 120}, "structure": {"cell": {"a": 3.583, "b": 11.523, "c": 9.04}, "sites": [["Zr", "4c", 0, 0.0422, 0.25], ["Zr", "8f", 0, 0.3748, 0.0385], ["Pb", "4c", 0, 0.7514, 0.25], ["O", "4a", 0, 0, 0]], "relaxed_in": "r²SCAN", "before_relaxation": {"source": "a calculated one from the Open Quantum Materials Database", "space_group": "Cmcm", "cell": {"a": 3.471, "b": 11.948, "c": 9.126}, "sites": [["Zr", "4c", 0, 0.0343, 0.25], ["Zr", "8f", 0, 0.3751, 0.0407], ["Pb", "4c", 0, 0.7438, 0.25], ["O", "4a", 0, 0, 0]]}}, "notes_on_the_results": {"notes": ["No lower state came from starting with parallel or opposed spins."]}, "run_times": {"relaxation_and_ground_state": ["The learned potential PET-MAD, first guess at the structure, which DFT may not use (10 atoms): 13 s on 4 vCPUs (Intel Xeon).", "Our DFT code, r²SCAN single point, 10 runs (10 atoms): from 10 s (160 k-points, light settings) to 35 s (160 k-points, spin-polarised, light settings) on 4 vCPUs (AMD EPYC), summing to 3.5 min.", "Our DFT code, r²SCAN single point, 3 runs (spin-polarised, light settings): from 9 s (20 atoms, 80 k-points) to 14 s (10 atoms, 160 k-points) on 16 vCPUs (AMD EPYC), summing to 37 s.", "Our DFT code, r²SCAN relaxation, 2 runs (10 atoms): 14 s (192 k-points, 8 steps) and 30 s (576 k-points, 10 steps) on 16 vCPUs (AMD EPYC).", "Our DFT code, r²SCAN single point with band energies (10 atoms, 288 k-points, bands at 217 k-points): 24 s on 16 vCPUs (Intel Xeon).", "Our DFT code, r²SCAN single point with density of states (10 atoms, 96 k-points, 768-point k-mesh for the density of states): 10 s on 16 vCPUs (AMD EPYC).", "Our DFT code, r²SCAN+SOC single point with density of states (10 atoms, 96 k-points, 768-point k-mesh for the density of states): 41 s on 16 vCPUs (Intel Xeon).", "Together these used 56 vCPU-minutes."]}}